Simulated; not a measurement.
{"formula": "Sc4V2Al3C3", "space_group": "C2/c", "property": "plasma frequency and Fermi velocity", "method": {"name": "r²SCAN", "program": "The DFT code and BoltzTraP2 26.3.1", "known_error": "In our tests on 28 metals, its plasma frequencies missed the measured ones by 13% in the median and were mostly too high, most of all in the magnets Fe and FeSn, at 1.7 and 2.6 times the measured."}, "notes": ["BoltzTraP2 interpolated the bands from 1214 irreducible k-points. The sums over the Fermi surface are at 300 K, without spin–orbit coupling. The plasma frequency is Drude's, unscreened. All electrons are taken to have one mean free path λ, which isn't calculated. Correlations that make electrons heavier are left out."], "structure": {"cell": {"a": 9.522, "b": 5.518, "c": 14.218, "beta": 103.44}, "sites": [["Sc", "8f", 0.1157, 0.0731, 0.0924], ["Sc", "8f", 0.2128, 0.0887, 0.4076], ["V", "8f", 0.0634, 0.412, 0.9284], ["Al", "4e", 0, 0.861, 0.25], ["Al", "8f", 0.1392, 0.4446, 0.2481], ["C", "4c", 0.25, 0.25, 0], ["C", "8f", 0.0749, 0.2752, 0.4999]], "relaxed_in": "r²SCAN", "starting_structure": "a calculated one from the Open Quantum Materials Database"}, "values": {"plasma_frequency_eV": 2.61, "rms_fermi_velocity_1e5_m_per_s": 2.75, "resistivity_times_mean_free_path_1e-16_ohm_m2": 21.2, "lowest_plasma_frequency_eV": 1.46, "highest_plasma_frequency_eV": 3.13, "resistivity_times_mean_free_path_along_best_axis_1e-16_ohm_m2": 15.0, "resistivity_times_mean_free_path_along_worst_axis_1e-16_ohm_m2": 60.6}, "ground_state": {"method": "r²SCAN", "program": "dft", "energy_above_hull_meV_per_atom": 94, "magnetic_order": "none"}, "notes_on_the_results": {"notes": ["The plasma frequency is 3.13 eV along a, 2.91 along b and 1.46 normal to the ab plane, with a root mean square of 2.61. On their own k-mesh, these sums have 0.52 states per eV and atom at the Fermi level.", "The resistivity times λ is 15.0 × 10⁻¹⁶ Ω m² along a, 17.2 along b and 60.6 normal to the ab plane, with a harmonic mean of 21.2."]}, "run_times": {"this_property": ["r²SCAN single point with band energies, 8 runs (24 atoms, 144 k-points): from 26 s (bands at 64 k-points) to 1.9 min (bands at 320 k-points) on 16 vCPUs, summing to 7.6 min.", "BoltzTraP2, band interpolation and Boltzmann transport, 4 runs (24 atoms): from 2 s (9 bands, 64 irreducible k-points) to 8 s (10 bands, 1,214 irreducible k-points) on 4 vCPUs (AMD EPYC), summing to 16 s.", "Together these used 2.0 vCPU-hours."]}}